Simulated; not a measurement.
{"material": "amorphous Ti₀.₇Nb₀.₃O₂.₁₅ on GaN", "family": "amorphous insulators on GaN and silicon carbide", "design": {"channel": "GaN", "host": "Ti", "guest": "Nb", "share": 0.3, "nitrogen": 0}, "what": "one periodic stack of amorphous Ti₀.₇Nb₀.₃O₂.₁₅ and GaN(0001), with two interfaces", "formula": "Ga120Nb10Ti24H18N120O82", "method": "Quenched from the melt with the learned potential PET-MAD, and partly relaxed in r²SCAN with the channel's inner planes held. The barriers use this stack's line-up, HSE06 edges for the channel, and dielectric-dependent PBE0 edges for the vibrating glass. The channel is two mirrored halves, whose backs are capped with hydrogen and face each other across a gap.", "check_against_measurements": {"summary": "Barriers for holes were compared with 18 photoemission values from three groups, mostly of simple oxides on GaN. A change of insulator within one group's values was 0.63 eV off, against 1.03 eV for predicting no change, but among the metal oxides alone it was hardly better than predicting no change. Barriers for electrons failed the same check (1.6 eV off, no better than no change), and oxynitrides, the interface's own dipole and the other properties are unchecked.", "properties": {"barrier for holes": {"bar": "missed, with an error in a change of 0.63 eV, where 0.5 was allowed and predicting no change gives 1.03", "least_change_taken_as_resolved": "0.65 eV"}}, "failed": {"barrier for electrons": "an error in a change of 1.63 eV, against a bar of 0.50 and 1.60 for predicting no change"}}, "known_limit": "Against 12 measured cases on GaN and SiC, ten of this method's conduction edges were within about 0.8 eV, as often high as low. MgO's was about 3 eV too low, and that of an oxide of Al and Ti 1.5 eV too high. So a change in the barrier for electrons between insulators was no better than predicting none.", "caveats": ["By our own rule, a cell is partly crystallised if its cations' strongest Bragg peak is over half a perfect crystal's. Glassy ones have 0.15 to 0.4 of it, and some lie between.", "The hybrid's gaps of these glasses can miss those of real films by about 2 eV either way. Silica's is 9.9 eV against a measured 8.9 (Afanas'ev and Stesmans, 2000), and MgO's barriers on GaN are 2.3 eV for holes and 0.1 for electrons, against a measured 1.2 and 2.8 (Supardan and colleagues, 2019)."], "against_photoemission": "This very pair wasn't compared. In the check's TiO₂ on GaN, the insulator's conduction edge over the channel's valence edge is 0.53 eV above one group's measured value, and the barrier for holes is 0.34 eV above one group's measured value. This design may miss by another amount.", "quench_ps": 14.1, "partly_crystallised": false, "strongest_bragg_peak_of_the_cations": 0.245, "barriers_ev": {"electrons": 0.742, "holes": 1.149}, "r2scan_gap_at_one_k_point_ev": 2.361, "largest_force_left_ev_angstrom": 0.19, "structure_from_learned_potential": {"lattice_angstrom": [[9.567, 5.524, 0.0], [-9.567, 5.524, 0.0], [0.0, 0.0, 45.901]], "sites_fractional": [["Ga", 0.0034, 0.5041, 0.611], ["Ga", 0.1697, 0.8358, 0.6106], ["Ga", 0.0, 0.0019, 0.6116], ["Ga", 0.1629, 0.3327, 0.6098], ["Ga", 0.3365, 0.6688, 0.6101], ["Ga", 0.334, 0.1681, 0.6101], ["Ga", 0.5009, 0.5036, 0.61], ["Ga", 0.6695, 0.8362, 0.611], ["Ga", 0.5024, 0.0027, 0.6108], ["Ga", 0.6672, 0.3398, 0.6104], ["Ga", 0.8347, 0.6693, 0.6128], ["Ga", 0.833, 0.1687, 0.6111], ["N", 0.1704, 0.6693, 0.5962], ["N", 0.3364, 0.0026, 0.5972], ["N", 0.1662, 0.1663, 0.5971], ["N", 0.3311, 0.4991, 0.5971], ["N", 0.5028, 0.8356, 0.5969], ["N", 0.4982, 0.3358, 0.5967], ["N", 0.6698, 0.6698, 0.597], ["N", 0.8343, 0.0025, 0.5969], ["N", 0.6681, 0.1726, 0.5975], ["N", 0.8372, 0.5055, 0.5975], ["N", 0.0014, 0.8352, 0.5981], ["N", 0.9972, 0.3352, 0.5968], ["Ga", 0.1671, 0.6668, 0.5544], ["Ga", 0.3338, 0.0001, 0.5547], ["Ga", 0.1663, 0.1661, 0.5546], ["Ga", 0.3329, 0.4998, 0.5545], ["Ga", 0.5006, 0.8336, 0.5546], ["Ga", 0.4997, 0.3336, 0.5544], ["Ga", 0.6678, 0.6674, 0.5547], ["Ga", 0.8335, 0.0002, 0.5547], ["Ga", 0.6672, 0.1676, 0.5549], ["Ga", 0.8344, 0.5014, 0.555], ["Ga", 0.9998, 0.8333, 0.5552], ["Ga", 0.9992, 0.3336, 0.5546], ["N", 0.0, 0.5, 0.5407], ["N", 0.1667, 0.8333, 0.5407], ["N", 0.0, 0.0, 0.5407], ["N", 0.1667, 0.3333, 0.5407], ["N", 0.3333, 0.6667, 0.5407], ["N", 0.3333, 0.1667, 0.5407], ["N", 0.5, 0.5, 0.5407], ["N", 0.6667, 0.8333, 0.5407], ["N", 0.5, 0.0, 0.5407], ["N", 0.6667, 0.3333, 0.5407], ["N", 0.8333, 0.6667, 0.5407], ["N", 0.8333, 0.1667, 0.5407], ["Ga", 0.0, 0.5, 0.4981], ["Ga", 0.1667, 0.8333, 0.4981], ["Ga", 0.0, 0.0, 0.4981], ["Ga", 0.1667, 0.3333, 0.4981], ["Ga", 0.3333, 0.6667, 0.4981], ["Ga", 0.3333, 0.1667, 0.4981], ["Ga", 0.5, 0.5, 0.4981], ["Ga", 0.6667, 0.8333, 0.4981], ["Ga", 0.5, 0.0, 0.4981], ["Ga", 0.6667, 0.3333, 0.4981], ["Ga", 0.8333, 0.6667, 0.4981], ["Ga", 0.8333, 0.1667, 0.4981], ["N", 0.1667, 0.6667, 0.4842], ["N", 0.3333, 1.0, 0.4842], ["N", 0.1667, 0.1667, 0.4842], ["N", 0.3333, 0.5, 0.4842], ["N", 0.5, 0.8333, 0.4842], ["N", 0.5, 0.3333, 0.4842], ["N", 0.6667, 0.6667, 0.4842], ["N", 0.8333, 1.0, 0.4842], ["N", 0.6667, 0.1667, 0.4842], ["N", 0.8333, 0.5, 0.4842], ["N", 0.0, 0.8333, 0.4842], ["N", 1.0, 0.3333, 0.4842], ["Ga", 0.1667, 0.6667, 0.4415], ["Ga", 0.3333, 1.0, 0.4415], ["Ga", 0.1667, 0.1667, 0.4415], ["Ga", 0.3333, 0.5, 0.4415], ["Ga", 0.5, 0.8333, 0.4415], ["Ga", 0.5, 0.3333, 0.4415], ["Ga", 0.6667, 0.6667, 0.4415], ["Ga", 0.8333, 1.0, 0.4415], ["Ga", 0.6667, 0.1667, 0.4415], ["Ga", 0.8333, 0.5, 0.4415], ["Ga", 0.0, 0.8333, 0.4415], ["Ga", 1.0, 0.3333, 0.4415], ["N", 0.0, 0.5, 0.4276], ["N", 0.1667, 0.8333, 0.4276], ["N", 0.0, 0.0, 0.4276], ["N", 0.1667, 0.3333, 0.4276], ["N", 0.3333, 0.6667, 0.4276], ["N", 0.3333, 0.1667, 0.4276], ["N", 0.5, 0.5, 0.4276], ["N", 0.6667, 0.8333, 0.4276], ["N", 0.5, 0.0, 0.4276], ["N", 0.6667, 0.3333, 0.4276], ["N", 0.8333, 0.6667, 0.4276], ["N", 0.8333, 0.1667, 0.4276], ["Ga", 0.0, 0.5, 0.3849], ["Ga", 0.1667, 0.8333, 0.3849], ["Ga", 0.0, 0.0, 0.3849], ["Ga", 0.1667, 0.3333, 0.3849], ["Ga", 0.3333, 0.6667, 0.3849], ["Ga", 0.3333, 0.1667, 0.3849], ["Ga", 0.5, 0.5, 0.3849], ["Ga", 0.6667, 0.8333, 0.3849], ["Ga", 0.5, 0.0, 0.3849], ["Ga", 0.6667, 0.3333, 0.3849], ["Ga", 0.8333, 0.6667, 0.3849], ["Ga", 0.8333, 0.1667, 0.3849], ["N", 0.1667, 0.6667, 0.371], ["N", 0.3333, 1.0, 0.371], ["N", 0.1667, 0.1667, 0.371], ["N", 0.3333, 0.5, 0.371], ["N", 0.5, 0.8333, 0.371], ["N", 0.5, 0.3333, 0.371], ["N", 0.6667, 0.6667, 0.371], ["N", 0.8333, 1.0, 0.371], ["N", 0.6667, 0.1667, 0.371], ["N", 0.8333, 0.5, 0.371], ["N", 0.0, 0.8333, 0.371], ["N", 1.0, 0.3333, 0.371], ["H", 0.3333, 1.0, 0.3488], ["H", 0.1667, 0.1667, 0.3488], ["H", 0.3333, 0.5, 0.3488], ["H", 0.5, 0.8333, 0.3488], ["H", 0.6667, 0.6667, 0.3488], ["H", 0.6667, 0.1667, 0.3488], ["H", 0.8333, 0.5, 0.3488], ["H", 0.0, 0.8333, 0.3488], ["H", 1.0, 0.3333, 0.3488], ["Ga", 0.9985, 0.498, 0.0002], ["Ga", 0.1651, 0.8338, 0.0014], ["Ga", 0.0013, 0.0004, 0.9996], ["Ga", 0.1649, 0.3339, 0.0002], ["Ga", 0.333, 0.6675, 0.002], ["Ga", 0.3316, 0.1646, 0.9991], ["Ga", 0.5004, 0.5056, 0.9999], ["Ga", 0.6653, 0.8356, 0.9998], ["Ga", 0.4971, 0.0001, 0.0012], ["Ga", 0.6613, 0.3298, 0.9997], ["Ga", 0.8316, 0.6653, 0.0019], ["Ga", 0.8299, 0.1661, 0.0009], ["N", 0.1631, 0.665, 0.0144], ["N", 0.3312, 0.0003, 0.0151], ["N", 0.1677, 0.1688, 0.0135], ["N", 0.3321, 0.5, 0.0145], ["N", 0.4993, 0.8344, 0.015], ["N", 0.4977, 0.336, 0.0128], ["N", 0.6675, 0.6706, 0.0144], ["N", 0.8344, 0.9997, 0.0136], ["N", 0.6626, 0.167, 0.0148], ["N", 0.8301, 0.4949, 0.0142], ["N", 0.9981, 0.8322, 0.0145], ["N", 0.997, 0.3318, 0.0142], ["Ga", 0.166, 0.6664, 0.0567], ["Ga", 0.3334, 0.0004, 0.0569], ["Ga", 0.1672, 0.1671, 0.0561], ["Ga", 0.3333, 0.4997, 0.0567], ["Ga", 0.5004, 0.8338, 0.0569], ["Ga", 0.4997, 0.3337, 0.0559], ["Ga", 0.6666, 0.6674, 0.0566], ["Ga", 0.8336, 0.9996, 0.0562], ["Ga", 0.6662, 0.167, 0.0568], ["Ga", 0.8329, 0.4986, 0.0565], ["Ga", 1.0, 0.8335, 0.0567], ["Ga", 0.9997, 0.3332, 0.0565], ["N", 0.0, 0.5, 0.0705], ["N", 0.1667, 0.8333, 0.0705], ["N", 0.0, 0.0, 0.0705], ["N", 0.1667, 0.3333, 0.0705], ["N", 0.3333, 0.6667, 0.0705], ["N", 0.3333, 0.1667, 0.0705], ["N", 0.5, 0.5, 0.0705], ["N", 0.6667, 0.8333, 0.0705], ["N", 0.5, 0.0, 0.0705], ["N", 0.6667, 0.3333, 0.0705], ["N", 0.8333, 0.6667, 0.0705], ["N", 0.8333, 0.1667, 0.0705], ["Ga", 0.0, 0.5, 0.1132], ["Ga", 0.1667, 0.8333, 0.1132], ["Ga", 0.0, 0.0, 0.1132], ["Ga", 0.1667, 0.3333, 0.1132], ["Ga", 0.3333, 0.6667, 0.1132], ["Ga", 0.3333, 0.1667, 0.1132], ["Ga", 0.5, 0.5, 0.1132], ["Ga", 0.6667, 0.8333, 0.1132], ["Ga", 0.5, 0.0, 0.1132], ["Ga", 0.6667, 0.3333, 0.1132], ["Ga", 0.8333, 0.6667, 0.1132], ["Ga", 0.8333, 0.1667, 0.1132], ["N", 0.1667, 0.6667, 0.1271], ["N", 0.3333, 1.0, 0.1271], ["N", 0.1667, 0.1667, 0.1271], ["N", 0.3333, 0.5, 0.1271], ["N", 0.5, 0.8333, 0.1271], ["N", 0.5, 0.3333, 0.1271], ["N", 0.6667, 0.6667, 0.1271], ["N", 0.8333, 1.0, 0.1271], ["N", 0.6667, 0.1667, 0.1271], ["N", 0.8333, 0.5, 0.1271], ["N", 0.0, 0.8333, 0.1271], ["N", 1.0, 0.3333, 0.1271], ["Ga", 0.1667, 0.6667, 0.1697], ["Ga", 0.3333, 1.0, 0.1697], ["Ga", 0.1667, 0.1667, 0.1697], ["Ga", 0.3333, 0.5, 0.1697], ["Ga", 0.5, 0.8333, 0.1697], ["Ga", 0.5, 0.3333, 0.1697], ["Ga", 0.6667, 0.6667, 0.1697], ["Ga", 0.8333, 1.0, 0.1697], ["Ga", 0.6667, 0.1667, 0.1697], ["Ga", 0.8333, 0.5, 0.1697], ["Ga", 0.0, 0.8333, 0.1697], ["Ga", 1.0, 0.3333, 0.1697], ["N", 0.0, 0.5, 0.1837], ["N", 0.1667, 0.8333, 0.1837], ["N", 0.0, 0.0, 0.1837], ["N", 0.1667, 0.3333, 0.1837], ["N", 0.3333, 0.6667, 0.1837], ["N", 0.3333, 0.1667, 0.1837], ["N", 0.5, 0.5, 0.1837], ["N", 0.6667, 0.8333, 0.1837], ["N", 0.5, 0.0, 0.1837], ["N", 0.6667, 0.3333, 0.1837], ["N", 0.8333, 0.6667, 0.1837], ["N", 0.8333, 0.1667, 0.1837], ["Ga", 0.0, 0.5, 0.2263], ["Ga", 0.1667, 0.8333, 0.2263], ["Ga", 0.0, 0.0, 0.2263], ["Ga", 0.1667, 0.3333, 0.2263], ["Ga", 0.3333, 0.6667, 0.2263], ["Ga", 0.3333, 0.1667, 0.2263], ["Ga", 0.5, 0.5, 0.2263], ["Ga", 0.6667, 0.8333, 0.2263], ["Ga", 0.5, 0.0, 0.2263], ["Ga", 0.6667, 0.3333, 0.2263], ["Ga", 0.8333, 0.6667, 0.2263], ["Ga", 0.8333, 0.1667, 0.2263], ["N", 0.1667, 0.6667, 0.2403], ["N", 0.3333, 1.0, 0.2403], ["N", 0.1667, 0.1667, 0.2403], ["N", 0.3333, 0.5, 0.2403], ["N", 0.5, 0.8333, 0.2403], ["N", 0.5, 0.3333, 0.2403], ["N", 0.6667, 0.6667, 0.2403], ["N", 0.8333, 1.0, 0.2403], ["N", 0.6667, 0.1667, 0.2403], ["N", 0.8333, 0.5, 0.2403], ["N", 0.0, 0.8333, 0.2403], ["N", 1.0, 0.3333, 0.2403], ["H", 0.3333, 1.0, 0.2625], ["H", 0.1667, 0.1667, 0.2625], ["H", 0.3333, 0.5, 0.2625], ["H", 0.5, 0.8333, 0.2625], ["H", 0.6667, 0.6667, 0.2625], ["H", 0.6667, 0.1667, 0.2625], ["H", 0.8333, 0.5, 0.2625], ["H", 0.0, 0.8333, 0.2625], ["H", 1.0, 0.3333, 0.2625], ["Nb", 0.6575, 0.0101, 0.678], ["O", 0.9597, 0.1017, 0.7549], ["O", 0.891, 0.1521, 0.8512], ["O", 0.8352, 0.0075, 0.6948], ["Nb", 0.5196, 0.6792, 0.9326], ["O", 0.8241, 0.3361, 0.7542], ["O", 0.7946, 0.6426, 0.8586], ["Ti", 0.1297, 0.9654, 0.9343], ["Ti", 0.3361, 0.5216, 0.7415], ["O", 0.5464, 0.2437, 0.7561], ["O", 0.3474, 0.5466, 0.9163], ["O", 0.7443, 0.6864, 0.8018], ["O", 0.9544, 0.8638, 0.7075], ["O", 0.5386, 0.0127, 0.6502], ["O", 0.2231, 0.1382, 0.7684], ["O", 0.3235, 0.6661, 0.758], ["Ti", 0.681, 0.5013, 0.6767], ["O", 0.079, 0.7914, 0.8128], ["O", 0.239, 0.522, 0.8539], ["O", 0.99, 0.4957, 0.9586], ["O", 0.4902, 0.5557, 0.8387], ["O", 0.187, 0.8239, 0.6501], ["O", 0.8299, 0.1476, 0.6515], ["O", 0.0308, 0.0693, 0.8106], ["O", 0.602, 0.9913, 0.8611], ["O", 0.0451, 0.6344, 0.7645], ["Ti", 0.2927, 0.406, 0.8401], ["O", 0.3078, 0.7946, 0.8661], ["Ti", 0.755, 0.1266, 0.8796], ["O", 0.7771, 0.5659, 0.7577], ["O", 0.7919, 0.0409, 0.9087], ["O", 0.3404, 0.0945, 0.7154], ["O", 0.7905, 0.1427, 0.9624], ["Ti", 0.8175, 0.3252, 0.7154], ["Ti", 0.853, 0.8467, 0.6759], ["O", 0.1687, 0.0881, 0.9048], ["Ti", 0.1181, 0.2218, 0.7748], ["O", 0.4503, 0.2581, 0.9057], ["Ti", 0.1836, 0.6776, 0.6662], ["O", 0.3612, 0.5515, 0.7026], ["O", 0.8226, 0.63, 0.9627], ["Nb", 0.6412, 0.5383, 0.8305], ["O", 0.1788, 0.6994, 0.7065], ["Nb", 0.154, 0.9811, 0.8066], ["O", 0.1552, 0.3623, 0.9612], ["O", 0.6462, 0.3843, 0.8522], ["O", 0.3566, 0.0792, 0.8026], ["Nb", 0.3334, 0.2135, 0.6882], ["O", 0.1997, 0.346, 0.8067], ["O", 0.4833, 0.8404, 0.9165], ["Nb", 0.0126, 0.0864, 0.8522], ["Nb", 0.9999, 0.1896, 0.6778], ["Nb", 0.1688, 0.498, 0.9351], ["O", 0.5664, 0.3959, 0.8009], ["Ti", 0.669, 0.6394, 0.7639], ["O", 0.6664, 0.6729, 0.6949], ["Ti", 0.4463, 0.9478, 0.8814], ["O", 0.0776, 0.4306, 0.9016], ["O", 0.5069, 0.5406, 0.6493], ["O", 0.1794, 0.3632, 0.7486], ["O", 0.491, 0.9981, 0.9609], ["O", 0.3861, 0.2888, 0.8447], ["Nb", 0.2112, 0.7356, 0.7457], ["O", 0.9806, 0.9935, 0.6521], ["Ti", 0.8382, 0.7545, 0.8919], ["Ti", 0.5052, 0.2185, 0.8289], ["O", 0.8393, 0.5063, 0.8082], ["Ti", 0.1711, 0.6112, 0.8755], ["O", 0.186, 0.8495, 0.9613], ["O", 0.6583, 0.329, 0.9575], ["O", 0.4304, 0.0968, 0.8611], ["O", 0.3485, 0.1504, 0.9595], ["O", 0.331, 0.1612, 0.6504], ["Ti", 0.669, 0.0166, 0.9382], ["O", 0.8142, 0.5377, 0.907], ["O", 0.8225, 0.6809, 0.6537], ["O", 0.5135, 0.5586, 0.9614], ["O", 0.7353, 0.8119, 0.7493], ["O", 0.6664, 0.7057, 0.9085], ["O", 0.1738, 0.2497, 0.8663], ["O", 0.1667, 0.0177, 0.8466], ["O", 0.6625, 0.3864, 0.6485], ["O", 0.0371, 0.5302, 0.6505], ["O", 0.6711, 0.8401, 0.652], ["Ti", 0.8251, 0.4938, 0.9444], ["O", 0.0122, 0.5821, 0.8602], ["Ti", 0.3219, 0.8324, 0.9395], ["O", 0.6778, 0.1525, 0.7036], ["O", 0.1588, 0.1967, 0.6981], ["Ti", 0.4868, 0.1705, 0.9341], ["O", 0.3349, 0.9782, 0.915], ["O", 0.989, 0.8157, 0.9146], ["O", 0.8116, 0.3138, 0.8801], ["O", 0.9985, 0.8717, 0.7707], ["O", 0.9689, 0.3123, 0.7005], ["Nb", 0.5101, 0.6695, 0.6773], ["Ti", 0.7075, 0.3541, 0.781], ["O", 0.3039, 0.9188, 0.7575], ["Ti", 0.3112, 0.1662, 0.8776], ["O", 0.1204, 0.2996, 0.6488], ["Ti", 0.8272, 0.4732, 0.87], ["O", 0.6499, 0.2195, 0.8084], ["O", 0.5326, 0.8411, 0.6966], ["O", 0.8979, 0.9157, 0.8706], ["O", 0.1945, 0.6834, 0.9166], ["O", 0.6408, 0.8457, 0.9597], ["O", 0.0345, 0.9997, 0.9608], ["O", 0.7867, 0.4612, 0.7006], ["O", 0.483, 0.5255, 0.758], ["Ti", 0.9276, 0.6674, 0.7885], ["O", 0.608, 0.1155, 0.9114], ["Ti", 0.9185, 0.9281, 0.7427], ["Ti", 0.3736, 0.1123, 0.756], ["O", 0.344, 0.6758, 0.6511], ["O", 0.3277, 0.6785, 0.9618], ["O", 0.4948, 0.3795, 0.6946]]}, "structure_after_r2scan": {"lattice_angstrom": [[9.567, 5.524, 0.0], [-9.567, 5.524, 0.0], [0.0, 0.0, 45.901]], "sites_fractional": [["Ga", 0.0028, 0.5021, 0.6111], ["Ga", 0.1696, 0.8341, 0.6109], ["Ga", 0.9989, 0.9993, 0.6119], ["Ga", 0.1621, 0.3304, 0.6097], ["Ga", 0.3362, 0.6668, 0.6101], ["Ga", 0.3339, 0.1661, 0.6103], ["Ga", 0.5004, 0.5017, 0.6099], ["Ga", 0.6687, 0.834, 0.611], ["Ga", 0.502, 0.0008, 0.6106], ["Ga", 0.6669, 0.338, 0.6103], ["Ga", 0.8341, 0.6674, 0.6129], ["Ga", 0.8324, 0.1663, 0.6111], ["N", 0.1702, 0.6678, 0.5964], ["N", 0.3359, 0.0007, 0.5971], ["N", 0.1658, 0.1639, 0.5973], ["N", 0.3303, 0.4973, 0.597], ["N", 0.5024, 0.8336, 0.5969], ["N", 0.4979, 0.3341, 0.5967], ["N", 0.6694, 0.668, 0.597], ["N", 0.834, 0.0003, 0.5969], ["N", 0.6678, 0.1709, 0.5974], ["N", 0.837, 0.5042, 0.5976], ["N", 0.0012, 0.8335, 0.5983], ["N", 0.9966, 0.3334, 0.5968], ["Ga", 0.1671, 0.6667, 0.5545], ["Ga", 0.3337, 0.9998, 0.5547], ["Ga", 0.1662, 0.1657, 0.5548], ["Ga", 0.3328, 0.4997, 0.5545], ["Ga", 0.5006, 0.8334, 0.5546], ["Ga", 0.4996, 0.3334, 0.5545], ["Ga", 0.6678, 0.6673, 0.5548], ["Ga", 0.8335, 1.0, 0.5548], ["Ga", 0.6672, 0.1675, 0.5549], ["Ga", 0.8344, 0.5014, 0.5551], ["Ga", 0.9998, 0.8331, 0.5554], ["Ga", 0.999, 0.3335, 0.5546], ["N", 0.0, 0.5, 0.5407], ["N", 0.1667, 0.8333, 0.5407], ["N", 0.0, 0.0, 0.5407], ["N", 0.1667, 0.3333, 0.5407], ["N", 0.3333, 0.6667, 0.5407], ["N", 0.3333, 0.1667, 0.5407], ["N", 0.5, 0.5, 0.5407], ["N", 0.6667, 0.8333, 0.5407], ["N", 0.5, 0.0, 0.5407], ["N", 0.6667, 0.3333, 0.5407], ["N", 0.8333, 0.6667, 0.5407], ["N", 0.8333, 0.1667, 0.5407], ["Ga", 0.0, 0.5, 0.4981], ["Ga", 0.1667, 0.8333, 0.4981], ["Ga", 0.0, 0.0, 0.4981], ["Ga", 0.1667, 0.3333, 0.4981], ["Ga", 0.3333, 0.6667, 0.4981], ["Ga", 0.3333, 0.1667, 0.4981], ["Ga", 0.5, 0.5, 0.4981], ["Ga", 0.6667, 0.8333, 0.4981], ["Ga", 0.5, 0.0, 0.4981], ["Ga", 0.6667, 0.3333, 0.4981], ["Ga", 0.8333, 0.6667, 0.4981], ["Ga", 0.8333, 0.1667, 0.4981], ["N", 0.1667, 0.6667, 0.4842], ["N", 0.3333, 1.0, 0.4842], ["N", 0.1667, 0.1667, 0.4842], ["N", 0.3333, 0.5, 0.4842], ["N", 0.5, 0.8333, 0.4842], ["N", 0.5, 0.3333, 0.4842], ["N", 0.6667, 0.6667, 0.4842], ["N", 0.8333, 1.0, 0.4842], ["N", 0.6667, 0.1667, 0.4842], ["N", 0.8333, 0.5, 0.4842], ["N", 0.0, 0.8333, 0.4842], ["N", 1.0, 0.3333, 0.4842], ["Ga", 0.1667, 0.6667, 0.4415], ["Ga", 0.3333, 1.0, 0.4415], ["Ga", 0.1667, 0.1667, 0.4415], ["Ga", 0.3333, 0.5, 0.4415], ["Ga", 0.5, 0.8333, 0.4415], ["Ga", 0.5, 0.3333, 0.4415], ["Ga", 0.6667, 0.6667, 0.4415], ["Ga", 0.8333, 1.0, 0.4415], ["Ga", 0.6667, 0.1667, 0.4415], ["Ga", 0.8333, 0.5, 0.4415], ["Ga", 0.0, 0.8333, 0.4415], ["Ga", 1.0, 0.3333, 0.4415], ["N", 0.0, 0.5, 0.4276], ["N", 0.1667, 0.8333, 0.4276], ["N", 0.0, 0.0, 0.4276], ["N", 0.1667, 0.3333, 0.4276], ["N", 0.3333, 0.6667, 0.4276], ["N", 0.3333, 0.1667, 0.4276], ["N", 0.5, 0.5, 0.4276], ["N", 0.6667, 0.8333, 0.4276], ["N", 0.5, 0.0, 0.4276], ["N", 0.6667, 0.3333, 0.4276], ["N", 0.8333, 0.6667, 0.4276], ["N", 0.8333, 0.1667, 0.4276], ["Ga", 0.0, 0.5, 0.3849], ["Ga", 0.1667, 0.8333, 0.3849], ["Ga", 0.0, 0.0, 0.3849], ["Ga", 0.1667, 0.3333, 0.3849], ["Ga", 0.3333, 0.6667, 0.3849], ["Ga", 0.3333, 0.1667, 0.3849], ["Ga", 0.5, 0.5, 0.3849], ["Ga", 0.6667, 0.8333, 0.3849], ["Ga", 0.5, 0.0, 0.3849], ["Ga", 0.6667, 0.3333, 0.3849], ["Ga", 0.8333, 0.6667, 0.3849], ["Ga", 0.8333, 0.1667, 0.3849], ["N", 0.1667, 0.6667, 0.371], ["N", 0.3333, 1.0, 0.371], ["N", 0.1667, 0.1667, 0.371], ["N", 0.3333, 0.5, 0.371], ["N", 0.5, 0.8333, 0.371], ["N", 0.5, 0.3333, 0.371], ["N", 0.6667, 0.6667, 0.371], ["N", 0.8333, 1.0, 0.371], ["N", 0.6667, 0.1667, 0.371], ["N", 0.8333, 0.5, 0.371], ["N", 0.0, 0.8333, 0.371], ["N", 1.0, 0.3333, 0.371], ["H", 0.3333, 1.0, 0.3488], ["H", 0.1667, 0.1667, 0.3488], ["H", 0.3333, 0.5, 0.3488], ["H", 0.5, 0.8333, 0.3488], ["H", 0.6667, 0.6667, 0.3488], ["H", 0.6667, 0.1667, 0.3488], ["H", 0.8333, 0.5, 0.3488], ["H", 0.0, 0.8333, 0.3488], ["H", 1.0, 0.3333, 0.3488], ["Ga", 0.0002, 0.4978, 0.0004], ["Ga", 0.1665, 0.834, 0.001], ["Ga", 0.0033, 0.0003, 0.9988], ["Ga", 0.1664, 0.3341, 0.0002], ["Ga", 0.3343, 0.6677, 0.002], ["Ga", 0.3328, 0.1645, 0.9988], ["Ga", 0.5008, 0.5048, 0.0002], ["Ga", 0.6665, 0.8353, 0.0003], ["Ga", 0.4978, 0.9996, 0.0013], ["Ga", 0.6621, 0.3288, 0.9999], ["Ga", 0.8321, 0.6643, 0.0016], ["Ga", 0.8308, 0.1656, 0.001], ["N", 0.1647, 0.6656, 0.0142], ["N", 0.332, 0.0002, 0.0149], ["N", 0.1688, 0.1683, 0.0132], ["N", 0.3331, 0.5003, 0.0146], ["N", 0.5005, 0.8344, 0.015], ["N", 0.4987, 0.3354, 0.0128], ["N", 0.6684, 0.6699, 0.0143], ["N", 0.8366, 0.9996, 0.0134], ["N", 0.6636, 0.1661, 0.0149], ["N", 0.8313, 0.4945, 0.0141], ["N", 0.9991, 0.832, 0.0139], ["N", 0.9985, 0.3316, 0.0142], ["Ga", 0.1662, 0.6666, 0.0567], ["Ga", 0.3334, 0.0004, 0.0568], ["Ga", 0.1672, 0.167, 0.056], ["Ga", 0.3333, 0.4998, 0.0568], ["Ga", 0.5003, 0.8338, 0.057], ["Ga", 0.4996, 0.3335, 0.0559], ["Ga", 0.6668, 0.6674, 0.0567], ["Ga", 0.8342, 0.9997, 0.0562], ["Ga", 0.6661, 0.1668, 0.0569], ["Ga", 0.833, 0.4986, 0.0566], ["Ga", 0.0, 0.8336, 0.0565], ["Ga", 0.9999, 0.3332, 0.0566], ["N", 0.0, 0.5, 0.0705], ["N", 0.1667, 0.8333, 0.0705], ["N", 0.0, 0.0, 0.0705], ["N", 0.1667, 0.3333, 0.0705], ["N", 0.3333, 0.6667, 0.0705], ["N", 0.3333, 0.1667, 0.0705], ["N", 0.5, 0.5, 0.0705], ["N", 0.6667, 0.8333, 0.0705], ["N", 0.5, 0.0, 0.0705], ["N", 0.6667, 0.3333, 0.0705], ["N", 0.8333, 0.6667, 0.0705], ["N", 0.8333, 0.1667, 0.0705], ["Ga", 0.0, 0.5, 0.1132], ["Ga", 0.1667, 0.8333, 0.1132], ["Ga", 0.0, 0.0, 0.1132], ["Ga", 0.1667, 0.3333, 0.1132], ["Ga", 0.3333, 0.6667, 0.1132], ["Ga", 0.3333, 0.1667, 0.1132], ["Ga", 0.5, 0.5, 0.1132], ["Ga", 0.6667, 0.8333, 0.1132], ["Ga", 0.5, 0.0, 0.1132], ["Ga", 0.6667, 0.3333, 0.1132], ["Ga", 0.8333, 0.6667, 0.1132], ["Ga", 0.8333, 0.1667, 0.1132], ["N", 0.1667, 0.6667, 0.1271], ["N", 0.3333, 1.0, 0.1271], ["N", 0.1667, 0.1667, 0.1271], ["N", 0.3333, 0.5, 0.1271], ["N", 0.5, 0.8333, 0.1271], ["N", 0.5, 0.3333, 0.1271], ["N", 0.6667, 0.6667, 0.1271], ["N", 0.8333, 1.0, 0.1271], ["N", 0.6667, 0.1667, 0.1271], ["N", 0.8333, 0.5, 0.1271], ["N", 0.0, 0.8333, 0.1271], ["N", 1.0, 0.3333, 0.1271], ["Ga", 0.1667, 0.6667, 0.1697], ["Ga", 0.3333, 1.0, 0.1697], ["Ga", 0.1667, 0.1667, 0.1697], ["Ga", 0.3333, 0.5, 0.1697], ["Ga", 0.5, 0.8333, 0.1697], ["Ga", 0.5, 0.3333, 0.1697], ["Ga", 0.6667, 0.6667, 0.1697], ["Ga", 0.8333, 1.0, 0.1697], ["Ga", 0.6667, 0.1667, 0.1697], ["Ga", 0.8333, 0.5, 0.1697], ["Ga", 0.0, 0.8333, 0.1697], ["Ga", 1.0, 0.3333, 0.1697], ["N", 0.0, 0.5, 0.1837], ["N", 0.1667, 0.8333, 0.1837], ["N", 0.0, 0.0, 0.1837], ["N", 0.1667, 0.3333, 0.1837], ["N", 0.3333, 0.6667, 0.1837], ["N", 0.3333, 0.1667, 0.1837], ["N", 0.5, 0.5, 0.1837], ["N", 0.6667, 0.8333, 0.1837], ["N", 0.5, 0.0, 0.1837], ["N", 0.6667, 0.3333, 0.1837], ["N", 0.8333, 0.6667, 0.1837], ["N", 0.8333, 0.1667, 0.1837], ["Ga", 0.0, 0.5, 0.2263], ["Ga", 0.1667, 0.8333, 0.2263], ["Ga", 0.0, 0.0, 0.2263], ["Ga", 0.1667, 0.3333, 0.2263], ["Ga", 0.3333, 0.6667, 0.2263], ["Ga", 0.3333, 0.1667, 0.2263], ["Ga", 0.5, 0.5, 0.2263], ["Ga", 0.6667, 0.8333, 0.2263], ["Ga", 0.5, 0.0, 0.2263], ["Ga", 0.6667, 0.3333, 0.2263], ["Ga", 0.8333, 0.6667, 0.2263], ["Ga", 0.8333, 0.1667, 0.2263], ["N", 0.1667, 0.6667, 0.2403], ["N", 0.3333, 1.0, 0.2403], ["N", 0.1667, 0.1667, 0.2403], ["N", 0.3333, 0.5, 0.2403], ["N", 0.5, 0.8333, 0.2403], ["N", 0.5, 0.3333, 0.2403], ["N", 0.6667, 0.6667, 0.2403], ["N", 0.8333, 1.0, 0.2403], ["N", 0.6667, 0.1667, 0.2403], ["N", 0.8333, 0.5, 0.2403], ["N", 0.0, 0.8333, 0.2403], ["N", 1.0, 0.3333, 0.2403], ["H", 0.3333, 1.0, 0.2625], ["H", 0.1667, 0.1667, 0.2625], ["H", 0.3333, 0.5, 0.2625], ["H", 0.5, 0.8333, 0.2625], ["H", 0.6667, 0.6667, 0.2625], ["H", 0.6667, 0.1667, 0.2625], ["H", 0.8333, 0.5, 0.2625], ["H", 0.0, 0.8333, 0.2625], ["H", 1.0, 0.3333, 0.2625], ["Nb", 0.6541, 0.0028, 0.6775], ["O", 0.9534, 0.0733, 0.7584], ["O", 0.9196, 0.1395, 0.8559], ["O", 0.8285, 0.9993, 0.6942], ["Nb", 0.5227, 0.6777, 0.9334], ["O", 0.8337, 0.3212, 0.7526], ["O", 0.784, 0.6183, 0.8608], ["Ti", 0.1325, 0.9619, 0.9333], ["Ti", 0.3393, 0.4945, 0.742], ["O", 0.5552, 0.23, 0.7563], ["O", 0.3529, 0.5503, 0.9156], ["O", 0.7515, 0.6545, 0.8053], ["O", 0.9451, 0.8547, 0.709], ["O", 0.5348, 0.005, 0.6498], ["O", 0.2206, 0.1133, 0.7695], ["O", 0.3277, 0.6389, 0.7586], ["Ti", 0.6824, 0.4966, 0.6768], ["O", 0.0851, 0.7788, 0.8153], ["O", 0.2367, 0.5151, 0.8515], ["O", 0.9938, 0.4937, 0.9589], ["O", 0.4922, 0.555, 0.8367], ["O", 0.1871, 0.8203, 0.6503], ["O", 0.826, 0.1405, 0.6511], ["O", 0.042, 0.0523, 0.815], ["O", 0.6175, 0.9892, 0.8615], ["O", 0.0632, 0.636, 0.7648], ["Ti", 0.3003, 0.4036, 0.839], ["O", 0.3228, 0.7927, 0.8666], ["Ti", 0.7752, 0.1191, 0.88], ["O", 0.7857, 0.5438, 0.7593], ["O", 0.7953, 0.0288, 0.9104], ["O", 0.3418, 0.0879, 0.7162], ["O", 0.794, 0.1445, 0.9624], ["Ti", 0.8193, 0.3175, 0.7138], ["Ti", 0.8457, 0.8389, 0.6768], ["O", 0.1573, 0.0713, 0.8996], ["Ti", 0.1182, 0.2003, 0.7757], ["O", 0.4553, 0.2563, 0.9061], ["Ti", 0.1831, 0.6734, 0.6662], ["O", 0.3641, 0.5379, 0.7034], ["O", 0.822, 0.6249, 0.9624], ["Nb", 0.6307, 0.5101, 0.8337], ["O", 0.1877, 0.6892, 0.7068], ["Nb", 0.1596, 0.9676, 0.8073], ["O", 0.1616, 0.3623, 0.961], ["O", 0.6639, 0.3636, 0.8516], ["O", 0.3647, 0.0689, 0.8026], ["Nb", 0.3358, 0.2056, 0.6884], ["O", 0.2109, 0.3329, 0.8058], ["O", 0.4885, 0.8398, 0.917], ["Nb", 0.0379, 0.067, 0.8585], ["Nb", 0.9986, 0.1779, 0.677], ["Nb", 0.1729, 0.4975, 0.9352], ["O", 0.5853, 0.3861, 0.8004], ["Ti", 0.6669, 0.602, 0.768], ["O", 0.6652, 0.669, 0.6943], ["Ti", 0.4619, 0.9484, 0.8816], ["O", 0.088, 0.4296, 0.9013], ["O", 0.5028, 0.5342, 0.6492], ["O", 0.1809, 0.333, 0.7478], ["O", 0.4926, 0.9971, 0.9609], ["O", 0.4195, 0.3014, 0.8444], ["Nb", 0.229, 0.7239, 0.7459], ["O", 0.9763, 0.9876, 0.6524], ["Ti", 0.8377, 0.7316, 0.8943], ["Ti", 0.5184, 0.2033, 0.8271], ["O", 0.8646, 0.4806, 0.807], ["Ti", 0.1817, 0.6098, 0.875], ["O", 0.1889, 0.8488, 0.9608], ["O", 0.6597, 0.3238, 0.9579], ["O", 0.4446, 0.094, 0.861], ["O", 0.3507, 0.1487, 0.9592], ["O", 0.3339, 0.1561, 0.6505], ["Ti", 0.6718, 0.0148, 0.9388], ["O", 0.8206, 0.53, 0.9076], ["O", 0.8221, 0.6771, 0.6537], ["O", 0.5131, 0.554, 0.9615], ["O", 0.7291, 0.7739, 0.7532], ["O", 0.6692, 0.6981, 0.9096], ["O", 0.204, 0.2534, 0.8661], ["O", 0.1916, 0.0144, 0.8478], ["O", 0.6635, 0.3824, 0.6485], ["O", 0.0362, 0.5266, 0.6506], ["O", 0.6682, 0.834, 0.6518], ["Ti", 0.8273, 0.4876, 0.9452], ["O", 0.0199, 0.583, 0.8615], ["Ti", 0.3233, 0.8299, 0.9389], ["O", 0.675, 0.1469, 0.7027], ["O", 0.1598, 0.1882, 0.6968], ["Ti", 0.4901, 0.1655, 0.9346], ["O", 0.3389, 0.9777, 0.9148], ["O", 0.9942, 0.8053, 0.9167], ["O", 0.8308, 0.3064, 0.8823], ["O", 0.0015, 0.8523, 0.7731], ["O", 0.9687, 0.3031, 0.6995], ["Nb", 0.5042, 0.6613, 0.6774], ["Ti", 0.7249, 0.3414, 0.7804], ["O", 0.3293, 0.9086, 0.757], ["Ti", 0.3286, 0.1706, 0.8764], ["O", 0.1159, 0.2922, 0.6483], ["Ti", 0.837, 0.4604, 0.8708], ["O", 0.6591, 0.2003, 0.8076], ["O", 0.5273, 0.833, 0.6963], ["O", 0.9047, 0.8902, 0.872], ["O", 0.1969, 0.6814, 0.9163], ["O", 0.6425, 0.844, 0.9603], ["O", 0.0407, 0.9997, 0.9599], ["O", 0.7903, 0.458, 0.7005], ["O", 0.4837, 0.4895, 0.7573], ["Ti", 0.9381, 0.6488, 0.791], ["O", 0.6119, 0.1114, 0.9119], ["Ti", 0.9111, 0.8998, 0.7464], ["Ti", 0.3825, 0.0988, 0.7562], ["O", 0.3424, 0.6696, 0.6512], ["O", 0.331, 0.6777, 0.9617], ["O", 0.4969, 0.3726, 0.6947]]}, "definitions": "The barrier for holes is the channel's valence edge less the insulator's, and that for electrons is the insulator's conduction edge less the channel's. By our own rule, the glass's valence edge passes over one filled level for every 20 anions, which in oxides usually puts it 0.2 to 0.7 eV under the highest, and with nitrogen can put it further. Its conduction edge passes over up to as many empty levels that are spread over fewer than ten atoms.", "run_times": ["r²SCAN and HSE06 on the channel's crystal (4 atoms): 11 s on 16 vCPUs (Intel Xeon).", "melt, quench and vibrations of the glass with PET-MAD, 6 runs (104 atoms): 1,478 to 1,916 s each on 4 vCPUs (AMD EPYC).", "r²SCAN relaxation of the glass in the DFT code, 6 runs (104 atoms): 357 to 1,342 s each on 16 vCPUs (AMD EPYC, Intel Xeon).", "levels of the glass in the DFT code, once with HSE06 and twice with dielectric-dependent PBE0, 6 runs (104 atoms): 288 to 648 s each on 16 vCPUs (AMD EPYC).", "melt and quench of the insulator on the channel with PET-MAD, 10 runs (284 atoms): 858 to 3,397 s each on 16 vCPUs (AMD EPYC, Intel Xeon).", "r²SCAN relaxation of the stack in the DFT code, 10 runs (374 atoms): 404 to 1,042 s each on 16 vCPUs (AMD EPYC, Intel Xeon)."]}